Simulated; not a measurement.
{"formula": "GdIrGe2", "space_group": "Immm", "property": "altermagnetism and spin splitting", "method": {"name": "r²SCAN", "program": "dft", "known_error": "Its classing of a given order agreed with a second analysis for all 137 antiferromagnets in our tests, so it is as sure as the calculated order and structure."}, "notes": ["These values belong to the calculated collinear order, which may well not be the real one, and another order would have others.", "The values leave out spin–orbit coupling.", "The remaining notes are on the crystal's structure and ground state.", "r²SCAN can choose the wrong magnetic order in a metal."], "caution": "The crystal's structure or ground state is in some doubt; see the notes after the results.", "structure": {"cell": {"a": 4.301, "b": 8.872, "c": 16.082}, "sites": [["Gd", "4g", 0, 0.2395, 0], ["Gd", "4i", 0, 0, 0.2062], ["Ir", "8l", 0, 0.2481, 0.3542], ["Ge", "4i", 0, 0, 0.4223], ["Ge", "4j", 0.5, 0, 0.077], ["Ge", "8l", 0, 0.3459, 0.2001]], "relaxed_in": "r²SCAN", "starting_structure": "a calculated one from the Open Quantum Materials Database"}, "values": {"is_altermagnet": false, "largest_spin_moment_within_a_sphere_μB": 7.09}, "ground_state": {"method": "r²SCAN", "program": "dft", "energy_above_hull_meV_per_atom": 0, "magnetic_order": "antiferromagnetic", "kind_of_order_is_decided_in_this_method": false}, "notes_on_the_results": {"notes": ["In the calculated order, spins are opposed in half of the Gd1–Gd2 pairs at 3.94 Å and in all of the Gd1–Gd1 pairs at 4.25 Å. An element's sites are numbered as they come in the structure. The real crystal's pattern can be another.", "It isn't an altermagnet, since an inversion takes one spin's atoms to the other's, which makes the two spins' bands the same at every k-point. None of the orders that were searched is one.", "The remaining notes are on the crystal's structure and ground state.", "The magnetic order is undecided, since the lowest states are too close to rank with confidence."]}}